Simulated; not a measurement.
{"formula": "NbP", "space_group": "I4_1md", "property": "dilute substitutional solute", "of": {"solute": "N", "on_the_site_of": "P"}, "method": {"name": "r²SCAN supercell, relaxed in a fixed cell and corrected for its strain", "program": "dft", "known_error": "In pure non-magnetic metals, plain r²SCAN missed 22 measured heats of solution by 0.13 eV on average and up to 0.5, 32 changes of volume by 0.6 Å³ and up to 3.8, with transition metals' the worst, and 18 bindings with a vacancy by 0.07 eV and up to 0.2, and all three heats at saturation were 0.3 to 0.7 eV too high; no compound was checked."}, "notes": ["One atom of N took the place of one of P in a supercell of 48 atoms that repeats every 9.4 Å, and the atoms were relaxed in the fixed cell.", "No site between the atoms was calculated. Each relaxation kept its starting symmetry, so a lower form with less would have been missed. Zero-point motion and the entropy of vibrations are left out."], "caution": "Some of these results are doubtful; see the notes after them.", "values": {"replaces": "P", "heat_of_solution_from_its_element_eV": -0.22, "chemical_potential_of_the_replaced_atom_for_that_heat_from_its_element_eV": -1.6, "heat_of_solution_at_saturation_eV": 1.82, "change_of_volume_Å3_per_solute_atom": -10.1}, "structure": {"cell": {"a": 3.34, "c": 11.449}, "sites": [["Nb", "4a", 0, 0, 0], ["P", "4a", 0, 0, 0.4171]], "relaxed_in": "r²SCAN", "starting_structure": "a calculated one from the Materials Project"}, "ground_state": {"method": "r²SCAN", "program": "dft", "energy_above_hull_meV_per_atom": 0, "magnetic_order": "none"}, "notes_on_the_results": {"notes": ["Its heat of solution on P is −0.22 eV, counted from N₂ molecules, so dissolving it gives off heat. That is for the growth of the host that favours the solute most, with a chemical potential, counted from the element at 0 K, of −1.60 eV for P, in equilibrium with solid Nb₅P₃ from the Materials Project. At saturation the heat on P is 1.82 eV, with chemical potentials, counted from the elements at 0 K, of −0.81 eV for N and −0.36 eV for P, in equilibrium with solid NbN from the Materials Project. The higher that is, the less dissolves there. The other elements' sites weren't calculated, and may be cheaper.", "Relaxing moves the nearest atoms: 6 Nb by 0.13 Å inwards on average. By the cell's stress and the host's bulk modulus, each atom of N would shrink the crystal by 10.1 Å³, or 63% of a mean atom's volume. For the fixed cell's strain, 0.05 eV has been taken off its energy there. For so large a misfit, larger cells changed the heats by up to 0.2 eV in our tests. No moment was put on the solute.", "Only the neutral solute was calculated. The host's bands only touch or overlap slightly, so the real crystal may have a gap, and a charged solute may then cost less.", "The remaining notes are on the crystal's structure and ground state.", "The ground state's bands, in r²SCAN, touch or overlap only slightly, and that functional can close a real gap."]}, "run_times": {"this_property": ["Choice of a supercell: 3 s on 16 vCPUs (AMD EPYC).", "r²SCAN single point, 5 runs: from 11 s (4 atoms, 2,304 k-points) to 1.7 min (48 atoms, 192 k-points) on 16 vCPUs (AMD EPYC), summing to 3.1 min.", "r²SCAN relaxation in a fixed cell, 2 runs (48 atoms, 3×3×3 k-mesh): 34 s (4 steps) and 38 s (6 steps) on 16 vCPUs (AMD EPYC).", "Together these used 70 vCPU-minutes.", "Its runs, timed or not, include those on the perfect crystal, but not any shared ones behind its elements' energies and its competing phases."]}}